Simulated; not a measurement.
{"formula": "Cs3SnTe3", "space_group": "C2/c", "property": "effective masses", "method": {"name": "r²SCAN+rVV10 without spin–orbit coupling or phonons, as the bare bands' conductivity masses, averaged over each edge's carriers at 300 K", "program": "The DFT code and BoltzTraP2 26.3.1", "known_error": "In our tests against HSE06 with spin–orbit coupling, r²SCAN's mean masses were 8% off for the electrons of 12 semiconductors and 13% off for the holes of nine, which were mostly too light."}, "notes": ["A carrier's mass is the harmonic mean over directions.", "The distance to the next band is the least at one k-point, among the states within 0.1 eV of the edge.", "Spin–orbit coupling on its heavy atoms can change the masses markedly.", "Coordinates of k are in the reciprocal axes of the conventional cell.", "The remaining notes are on the crystal's structure and ground state.", "The gap in r²SCAN+rVV10 is typically 20 to 30% too narrow, by our tests."], "structure": {"cell": {"a": 17.505, "b": 14.357, "c": 10.26, "beta": 97.15}, "sites": [["Cs", "4e", 0, 0.0874, 0.25], ["Cs", "4e", 0, 0.3906, 0.25], ["Cs", "8f", 0.092, 0.3122, 0.6342], ["Cs", "8f", 0.2133, 0.0282, 0.6825], ["Sn", "8f", 0.1762, 0.259, 0.0474], ["Te", "8f", 0.0769, 0.1303, 0.9223], ["Te", "8f", 0.1201, 0.4354, 0.9801], ["Te", "8f", 0.1882, 0.232, 0.3168]], "relaxed_in": "r²SCAN+rVV10", "starting_structure": "a measured one from the Crystallography Open Database"}, "values": {"electron_mass_mₑ": 0.8, "electron_masses_by_direction_mₑ": {"at 24° from [101]": 0.45, "at 5° from [10−1]": 1.0, "along b": 1.9}, "electron_density_of_states_mass_mₑ": 1.3, "effective_density_of_conduction_states_at_300_K_per_cm3": 3.9e+19, "conduction_bottom_at": "near k = (0.92, 0, 0.35)", "distance_to_the_next_conduction_band_eV": 0.0, "hole_mass_mₑ": 1.7, "hole_masses_by_direction_mₑ": {"at 2° from the normal to the bc plane": 1.0, "along b": 2.3, "at 2° from c": 3.2}, "hole_density_of_states_mass_mₑ": 2.4, "effective_density_of_valence_states_at_300_K_per_cm3": 9.1e+19, "valence_top_at": "near k = (0.92, 0, 0.35)", "distance_to_the_next_valence_band_eV": 0.0}, "ground_state": {"method": "r²SCAN+rVV10", "program": "dft", "energy_above_hull_meV_per_atom": 0, "magnetic_order": "none"}, "run_times": {"this_property": ["r²SCAN+rVV10 single point with band energies, 7 runs (28 atoms, 8 k-points): from 7 s (bands at 2 k-points) to 2.5 min (bands at 320 k-points) on 16 vCPUs (AMD EPYC), summing to 10 min.", "BoltzTraP2, band interpolation and Boltzmann transport (28 atoms, 10 bands, 484 irreducible k-points): 8 s on 4 vCPUs (AMD EPYC).", "Together these used 2.7 vCPU-hours."]}}